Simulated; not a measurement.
{"formula": "Sr2MoO5", "space_group": "C2/m", "property": "elastic stiffness", "method": {"name": "r²SCAN, from the stresses under strains of about 1% with the atoms relaxed, at 0 K", "program": "dft", "known_error": "In our tests of r²SCAN on semiconductors and insulators without moments, the bulk modulus was typically 6% from the measured one (167 crystals), and the shear modulus 4%, mostly too high (57)."}, "notes": ["The constants are the independent ones, in Voigt's notation, with x along a and y in the plane of a and b.", "The remaining notes are on the crystal's structure and ground state.", "The gap in r²SCAN is typically 20 to 30% too narrow, by our tests."], "structure": {"cell": {"a": 12.804, "b": 6.068, "c": 7.464, "beta": 108.53}, "sites": [["Sr", "4i", 0.015, 0, 0.7727], ["Sr", "4i", 0.3548, 0, 0.9029], ["Mo", "4i", 0.3154, 0, 0.3677], ["O", "4g", 0, 0.2458, 0], ["O", "4i", 0.1859, 0, 0.4019], ["O", "4i", 0.4146, 0, 0.5932], ["O", "8j", 0.1757, 0.2664, 0.7727]], "relaxed_in": "r²SCAN", "starting_structure": "a calculated one from the Open Quantum Materials Database"}, "values": {"bulk_modulus_GPa": null, "shear_modulus_GPa": null, "young_modulus_GPa": null, "poisson_ratio": null, "elastically_stable": false, "elastic_constants_GPa": {"C11": 71.4, "C12": 36.3, "C13": 15.5, "C22": 81.5, "C23": 9.4, "C33": 63.6, "C44": -12.8, "C55": 5.9, "C66": -9.6, "C15": 5.5, "C25": -3.5, "C35": -9.3, "C46": -24.5}, "density_g_per_cm3": 4.24}, "ground_state": {"method": "r²SCAN", "program": "dft", "energy_above_hull_meV_per_atom": 93, "magnetic_order": "none"}, "notes_on_the_results": {"notes": ["The crystal is mechanically unstable, and has no moduli: a strain in the proportions ε₄ = 1, ε₆ = 0.9 lowers its energy."]}, "run_times": {"this_property": ["r²SCAN relaxation in a fixed cell for the elastic constants, 9 runs (16 atoms, 72 k-points): from 12 s (4 steps) to 27 s (6 steps) on 16 vCPUs (AMD EPYC), summing to 2.9 min."]}}